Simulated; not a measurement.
{"formula": "Am2MoN4", "space_group": "Fddd", "property": "magnetic ground state among collinear orders", "method": {"name": "r²SCAN", "program": "dft", "known_error": "On compounds of Ce, Yb and the actinides in our tests, it told rightly whether a magnet has a net moment or is an antiferromagnet in 29 of 41, and gave moments to 30 of 43 that have no magnetic order."}, "notes": ["The moments are spins alone, and a site's is that within a sphere whose radius is about 0.4 of its atom's shortest bond.", "The values with spin–orbit coupling rest on a further run, with no atom moved and the spins started along c. All the others leave it out.", "The polarisation is averaged over about 0.1 eV.", "Nearly all the compounds of Am from which the hull is built are copies of like elements' compounds, so a missing competing phase is likelier than usual.", "A partly filled 5f shell has several states in r²SCAN, and a calculation can end in one that is up to 0.1 eV per atom above the lowest, with another gap and another ranking of the magnetic orders. In our tests, r²SCAN's volumes for metals with moments on americium ran from 4 to 15% too large. In our tests against measurement, r²SCAN bound trivalent americium too weakly, by about 0.8 eV for each Am atom, and tetravalent by 0.4. So it can make americium divalent where it really isn't.", "The moments on americium are the spins alone, without the orbital moment. In trivalent americium, the usual kind, the orbital moment cancels the spin, so americium may really have no moment.", "The fillings of the 5f orbitals in these states weren't compared, so some of the difference between them may not be a coupling of the spins.", "r²SCAN can give a metal moments that are too large, or that the real one lacks, and can choose the wrong order."], "caution": "Some of these results are doubtful; see the notes after them.", "values": {"magnetic_order": "ferromagnetic", "kind_of_order_is_decided_in_this_method": true, "net_moment_μB_per_formula_unit": 12.0, "magnetisation_T": 1.3, "site_moments_μB": {"Am": 5.43, "Mo": 0.09, "N": -0.11}, "spin_polarisation_at_fermi_level_percent": 100, "whole_band_gap_of_the_insulating_spin_eV": 2.12, "with_spin_orbit": {"sizes_of_spin_moments_μB": {"Am": 5.23}, "net_spin_moment_μB_per_formula_unit": 11.69}, "without_it_on_the_same_k_points": {"sizes_of_spin_moments_μB": {"Am": 5.43}, "net_spin_moment_μB_per_formula_unit": 12.0}, "list_of_orders": [{"order": "parallel spins", "energy_meV_per_magnetic_atom": 0}, {"order": "spins opposed in half of the Am–Am pairs at 3.53 Å, none at 3.78 Å and half at 3.86 Å", "energy_meV_per_magnetic_atom": 32}, {"order": "spins opposed in none of the Am–Am pairs at 3.53 Å, half at 3.78 Å and none at 3.86 Å", "energy_meV_per_magnetic_atom": 37}, {"order": "spins opposed in half of the Am–Am pairs at 3.53 Å, 1/4 at 3.78 Å and none at 3.86 Å", "energy_meV_per_magnetic_atom": 38}, {"order": "spins opposed in all of the Am–Am pairs at 3.53 Å, all at 3.78 Å and all at 3.86 Å", "energy_meV_per_magnetic_atom": 42}]}, "structure": {"origin_choice": 2, "cell": {"a": 6.514, "b": 10.436, "c": 12.705}, "sites": [["Am", "16f", 0.125, 0.4398, 0.125], ["Mo", "8a", 0.125, 0.125, 0.125], ["N", "32h", 0.0386, 0.2615, 0.4503]], "relaxed_in": "r²SCAN", "starting_structure": "a guess, made by putting other elements into another crystal's structure, with its cell estimated from like compounds, by learned potentials and a fit to DFT's volumes"}, "ground_state": {"method": "r²SCAN", "program": "dft", "energy_above_hull_meV_per_atom": 0}, "notes_on_the_results": {"notes": ["By their coarse meshes of k-points, the list's energies can be several meV off.", "This is the lowest state found from 11 collinear starts. The list's distances and energies, per Am, are from rougher runs with fewer k-points, on the structure relaxed from parallel spins. With the two compared states relaxed and with the full k-points, the best other state lies 31 meV per Am higher. The list leaves out further states, from +39 up.", "It is a half-metal, with its gap in the minority spin. DFT can miss strong correlation in the 5f bands of americium, so the real states at the Fermi level may be quite different."]}}